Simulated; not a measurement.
{"formula": "LaVO4", "space_group": "P2_1/c", "property": "the electronic and static permittivities, Born charges and optical vibrations at Γ", "method": {"name": "the dielectric response, starting from the crystal as relaxed in HSEsol", "program": "our DFT code", "run_in": "HSEsol", "as_run": ["Our DFT code calculated the response to a field and the vibrations at Γ by perturbation theory in HSEsol, for the relaxed crystal. The force constants come from a coarser k-mesh than usual, and are corrected by the change that r²SCAN shows between the two."], "by_quantity": ["birefringence: HSEsol, of the electrons alone, at long wavelengths; in size", "refractive index: HSEsol, of the electrons alone, at long wavelengths"], "in_general": "Perturbation theory gives the electronic permittivity and, except in most magnets, the Born charges. Where it can't take the ground state's functional, another stands in. Harmonic vibrations give the ions' part. Against measurements, r²SCAN's electronic permittivity was typically 5% off (HSE06's 2%), at worst 31% high or 66% low, and the top frequency 3%. Across 120 crystals, r²SCAN's static permittivity was typically 4% off below 20, and 21% above. Our DFT code gives the electrons' response and force constants. A repeat uses VASP. Our own scripts take slopes where runs give only forces or Berry phases, impose symmetry and sum rules, find the modes, and apply Gonze and Lee's formulas."}, "notes": ["Our DFT code calculated the response to a field and the vibrations at Γ by perturbation theory in HSEsol, for the relaxed crystal. The force constants come from a coarser k-mesh than usual, and are corrected by the change that r²SCAN shows between the two."], "structure": {"cell": {"a": 6.642, "b": 7.218, "c": 8.308, "beta": 125.6}, "sites": [["La", "4e", 0.1764, 0.1562, 0.2788], ["V", "4e", 0.313, 0.6646, 0.1987], ["O", "4e", 0.1102, 0.6572, 0.6143], ["O", "4e", 0.1808, 0.0019, 0.7538], ["O", "4e", 0.3433, 0.6051, 0.019], ["O", "4e", 0.3923, 0.2199, 0.1189]], "relaxed_in": "HSEsol", "starting_structure": "a measured one from the Crystallography Open Database"}, "values": {"electronic_permittivity": 3.98, "static_permittivity": 14.4, "refractive_index": 1.996, "birefringence": 0.132, "lowest_optical_vibration_at_Γ_in_cm⁻¹": 70, "highest_vibration_at_Γ_without_the_longitudinal_shift_in_cm⁻¹": 935, "highest_vibration_at_Γ_with_the_longitudinal_shift_in_cm⁻¹": 984}, "notes_on_the_results": {"notes": ["Electronic permittivity ε∞, with the ions held: 3.83 along b, and from 3.80 to 4.33 in the plane of a and c, with a mean of 3.98. Well below the gap and above the vibrations, the mean gives a refractive index of 1.996, and the birefringence is 0.132.", "Born charges in e, as means over directions: La +4.53 (principal values +4.18, +4.41 and +5.00), V +3.95 (principal values +3.44, +3.63 and +4.79), O1 −2.17 (principal values −3.63, −1.71 and −1.18), O2 −2.18 (principal values −3.81, −1.87 and −0.87), O3 −2.04 (principal values −3.68, −1.41 and −1.02), O4 −2.09 (principal values −3.67, −1.81 and −0.80).", "Static permittivity, with the ions free and the cell held: 12.5 along b, and from 12.7 to 17.9 in the plane of a and c, with a mean of 14.4. Of the 10.4 that the ions add to the mean, 1.65 comes from the vibration at 175 cm⁻¹ (kinetic energy 44% La, 42% O and 14% V), 1.56 from that at 173 cm⁻¹ (36% O, 35% La and 29% V) and 1.33 from that at 174 cm⁻¹ (40% O, 34% V and 26% La). The lowest vibration that adds 0.1 or more is at 82 cm⁻¹ (76% La and 15% O), and adds 0.15. The polar vibrations' mean frequency, weighted by what each adds and taken over inverse squares, is 162 cm⁻¹.", "Optical vibrations at Γ, without the longitudinal shift, run from 70 to 935 cm⁻¹, and number 69. The lowest one's kinetic energy is 71% La and 22% O, and the highest one's 83% O and 17% V. With the field that a long polar wave brings, the highest frequency in any direction is 984 cm⁻¹, and that vibration's kinetic energy is 67% O and 33% V."]}, "run_times": {"this_calculation": ["Our DFT code, HSEsol DFPT Γ-point phonons with their ground state (24 atoms, 12 k-points): 31 min on 16 vCPUs (AMD EPYC).", "Our DFT code, r²SCAN DFPT Γ-point phonons with their ground state, 2 runs (24 atoms): 35 s (12 k-points) and 46 s (36 k-points) on 16 vCPUs (AMD EPYC).", "Our DFT code, HSEsol single point (24 atoms, 8 k-points): 89 s on 16 vCPUs (AMD EPYC).", "Our DFT code, HSEsol DFPT permittivity and Born charges with their ground state (24 atoms, 8 k-points): 6.4 min on 16 vCPUs (AMD EPYC).", "Together these used 11 vCPU-hours."]}}